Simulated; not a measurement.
{"step": "Co(CH2CHCH2)(CO)3* → Co(CO)3* + CH2CHCH2*", "covered_by": "Co*, 32 in the cell, or 20.5 a nm²", "face": "CoSi(100)", "about": "Part of a network of reactions for the thermal atomic layer deposition of CoSi on itself. The slab was cut from the crystal at rev-vdW-DF2's lattice (a = 4.419 Å), and is 7.5 Å thick, with its lowest 50% of atoms held and Co and Si outermost. In rev-vdW-DF2 it had the lowest surface energy, by only 1 to 3%, of 29 endings of 6 low-index faces that aren't polar, each in its smallest cell, at chemical potentials midway between those of the film's equilibria with its two neighbouring solids. In rev-vdW-DF2's tests of this slab with Cl, CO and an adatom, a finer k-mesh than the energies' moved an energy of adsorption by up to 0.008 eV (0.5%), a wider cell (where the site was the same) by 0.005 eV (0.3%), and more held layers by 0.01 eV (0.7%), where the percentages are of those energies' mean size. The clean slab has no moment in rev-vdW-DF2, but r²SCAN+rVV10 has a magnetic state that is 20 meV an atom lower, which isn't used.", "method": "Plane-wave PAW DFT in our DFT code. rev-vdW-DF2 made the structures and vibrations, from starts that learned potentials proposed, and r²SCAN+rVV10, optB88-vdW and RPBE are single points on those structures. optB88-vdW is close kin to rev-vdW-DF2, so their agreement shows little. RPBE has no dispersion, so it binds large fragments too weakly, to the slab and to each other. A star marks what is adsorbed. Energies are electronic, with no zero-point energy unless they say so. PET-MAD ran with D3 dispersion. The slab is Co64Si64, with its lowest 64 atoms held, in a cell of 1.56 nm² by 27.5 Å, with a dipole correction. Its k-mesh is 2×2 shifted for structures and 2×2 shifted for energies, which are extrapolated from a Gaussian smearing of 0.2 eV. Each energy had a search for lower electronic states. rev-vdW-DF2's also tested for a magnet, and the other methods have spin only where it found one. In a bond or a structure the slab's atoms are marked (s) and the layer's (l), and z is from the slab's highest atom under the layer alone. Atoms count as bonded within 1.22 times the sum of their covalent radii plus 0.1 Å, and hollows of different stacking aren't told apart. Wavenumbers are with the slab held still, so by the reduced mass the stretch of a bond to one of its atoms is too low, by up to about half where that atom is much the lighter. The layer is held still too, so the stretch of a heavy atom's bond to one of its light atoms can be several times too low. The layer serves as the surface. Its atoms stay near their places in the lowest arrangement found in which all touch the slab, and none of the slab's moves by over about 1.8 Å. Each energy is taken against that layer alone. Whatever the equation names is added to the whole layer. Whether such a layer would form, or last at a process's temperature, isn't tested here. Each reactant and product is at its lowest found, in a cell of its own with the whole layer.", "the_layer_alone_in_rev-vdW-DF2": {"copies_by_their_bonds": {"Co to 1 Co and 1 Si": 16, "Co to 2 Co and 3 Si": 8, "Co to 3 Co and 2 Si": 8}, "contacts_of_bonding_length_between_copies": {"Co–Co": 96}}, "search": "The learned potential PET-MAD began 64 scans, and refined the lowest. DFT tried 4 of its lowest paths, and a lower one may exist. Moves between sites are taken to be faster than the step.", "known_errors": ["Against 15 barriers of small molecules on Ru, Rh, Ir and NiAl, derived from measurements (three are those of functionals that match molecular beams, one of them RPBE), the mean absolute error was 0.41 eV (46% of the mean size) in rev-vdW-DF2, 0.50 (55%) in r²SCAN+rVV10, 0.35 (39%) in optB88-vdW and 0.16 (18%) in RPBE. On average rev-vdW-DF2 put the 7 from the gas 0.56 eV (77%) too low, the 5 splittings on the surface 0.29 eV (31%) too low and the 3 recombinations 0.28 eV (22%) too high. In rev-vdW-DF2, 29 differences between them of over 0.2 eV (0.87 on average) were 58% off, and 86% had the right sign. So rev-vdW-DF2 missed our pass mark (0.2 eV and 25%, with differences under 50% off and 85% right in sign). RPBE met it. Trends between faces are barely tested. No measured case had a halogen, a precursor or a large ligand, or was on Mo or a silicide.", "In all 26 whole reactions that were checked against tabulated enthalpies (of metal halides, carbonyls and RuO₄), all four methods put the way from the gaseous precursor to the film too far uphill, by a mean 1.6 to 1.9 eV a molecule (47% to 57% of the mean size). Their spread doesn't show this error, and how it's shared among the steps is unknown.", "That check is of clean faces. Among spectators only two values were checked, water's binding among O on Ru and CO's barrier to burning among O on Rh (with 0.44 of a layer, against the measured 0.5), and the mean absolute error was 0.18 eV (20% of the mean size) in rev-vdW-DF2, 0.33 (37%) in r²SCAN+rVV10, 0.18 (21%) in optB88-vdW and 0.27 (30%) in RPBE. These are too few for a pass.", "A lower arrangement may exist. A fragment that is no step's reactant has seldom had such a start.", "Of 161 random states and tops on covered faces, a search twice as long from another seed found one lower by over 0.1 eV for 29 (18%), by 1.12 eV at most, and only a higher one for 25. It found one for 1 of the 2 that had none.", "In 14 random cases with no spin in the narrower cells, VASP's r²SCAN+rVV10 gave the saddles' heights over their two ends within 0.008 eV of this program's on average (1.0% of their mean size), and 0.04 eV at worst."], "outcome": "On the lowest proposed path DFT couldn't converge this step's saddle, so the barrier is only an estimate, which may be too high or too low. The top is no stationary point: DFT relaxed it with its reacting coordinates held where PET-MAD's path was highest, and with springs on any other bond within the adsorbate that was about to part. ", "top_above_the_free_molecule_eV": {"clean": {"rev-vdW-DF2": -0.84, "r²SCAN+rVV10": -1.0, "optB88-vdW": -0.83, "RPBE": 0.93}}, "in_rev-vdW-DF2": {"apart": {"Co(CH2CHCH2)(CO)3*": "Co to 5 Co; C to 2 Co; C to 1 Co (×2); C to 3 Co (×2); O to 2 Co; O to 1 Co"}, "at_the_top": {"bonds_to_the_slab_Å": {"Co1–Co(l)": [2.36, 2.44, 2.48, 2.59], "C2–Co(l)": [2.1, 2.19], "C5–Co(l)": [2.03], "C7–Co(l)": [2.12, 2.34], "C10–Co(l)": [1.89, 1.94, 1.99], "C12–Co(l)": [1.91, 1.96], "O13–Co(l)": [2.01], "C14–Co(l)": [1.88, 2.1], "O15–Co(l)": [2.11]}, "own_bonds_Å": {"C2–C5": 1.43, "C5–C7": 1.43, "Co1–O11": 2.06, "C10–O11": 1.25, "Co1–C12": 1.9, "C12–O13": 1.27, "Co1–C14": 1.89, "C14–O15": 1.22}, "bader_charge_e": -1.84, "bader_charges_e": {"Co1": 0.58, "C2": -0.22, "C5": -0.1, "C7": -0.25, "C10": 0.36, "O11": -1.09, "C12": 0.31, "O13": -1.08, "C14": 0.52, "O15": -1.07}, "work_function_eV": {"the_layer_alone": 5.01, "with_it": 4.88}, "moment_of_the_cell_μB": {"the_layer_alone": 54.99, "with_it": 50.99}, "wavenumbers_cm-1": "27i 116 125 138 153 180 196 199 214 224 260 269 294 295 306 334 345 361 377 390 403 416 439 457 490 695 724 852 920 933 938 997 1168 1179 1315 1326 1381 1425 1435 1583 2713 2715 2901 2927 3072", "sum_of_the_atoms_moments_without_their_signs_μB": {"about": "Some moments are opposed, so a change in the cell's moment may be one of their order.", "the_layer_alone": 56.4, "with_it": 53.4}, "structure_Å": "Co1 0.00 0.00 3.46; C2 -0.02 -3.74 4.02; H3 0.76 -3.31 4.65; H4 0.00 -4.87 4.00; C5 -1.32 -3.18 3.97; H6 -2.17 -3.84 3.72; C7 -1.59 -1.78 4.12; H8 -1.10 -1.22 4.94; H9 -2.68 -1.50 4.10; C10 -1.86 1.36 2.85; O11 -1.55 1.22 4.06; C12 1.28 -1.34 3.05; O13 2.32 -1.68 3.70; C14 1.38 1.27 3.65; O15 2.44 1.35 4.25; Co(l) 1.21 -0.65 1.27; Co(l) -1.06 0.29 1.38; Co(l) -0.36 -2.24 2.46; Co(l) 0.51 1.98 2.14; Co(l) 0.50 -4.51 2.12; Co(l) -2.72 -1.24 2.14; Co(l) -3.53 1.09 2.00; Co(l) -1.82 2.62 1.37; Co(l) 3.56 -1.26 2.17; Co(l) 2.89 1.06 2.20"}}, "doubts": ["Some of these results are doubtful; see the notes after them."], "notes_on_the_results": {"doubts": ["Co(CH2CHCH2)(CO)3* has a moment, but r²SCAN+rVV10 would make the whole slab a magnet. So that method ran without spin, and its energy includes rev-vdW-DF2's change with spin, of -5.56 eV.", "Co(CH2CHCH2)(CO)3* has a moment in RPBE that differs from rev-vdW-DF2's by over 2 μB, so that energy may include the slab's own magnetism.", "In rev-vdW-DF2 2 of 4 starts of Co(CH2CHCH2)(CO)3* didn't stay as they were. The lowest of those became Co(CH2CHCH2)(CO)2* + CO*, 0.58 eV below the given state, which may be short-lived.", "On PET-MAD 14 of 112 starts of Co(CH2CHCH2)(CO)3* broke up, so it may split as it lands. Its state is only the lowest that stayed whole.", "The top has a moment, but r²SCAN+rVV10 would make the whole slab a magnet. So that method ran without spin, and its energy includes rev-vdW-DF2's change with spin, of -5.43 eV.", "The top has a moment in RPBE that differs from rev-vdW-DF2's by over 2 μB, so that energy may include the slab's own magnetism.", "The layer alone has a moment, but r²SCAN+rVV10 would make the whole slab a magnet. So that method ran without spin, and its energy includes rev-vdW-DF2's change with spin, of -6.51 eV."]}, "run_times": ["a search for a fragment's layers with the learned potential PET-MAD (165 atoms): 9,446 s on 16 vCPUs (AMD EPYC).", "anneals by molecular dynamics, and relaxations with a learned potential, and not DFT (160 atoms): 124 s on one shared H100.", "relaxations with a learned potential, and not DFT (160 atoms): 2 s on one shared H100.", "rev-vdW-DF2 relaxation of a slab in our DFT code, 4 runs (160 atoms): 483 to 549 s each on 16 vCPUs (AMD EPYC).", "rev-vdW-DF2 single point on a slab in our DFT code, with a search for lower electronic states, 6 runs (160 to 175 atoms): 83 to 1,856 s each on 16 vCPUs (AMD EPYC, Intel Xeon).", "a search for a fragment's poses with the learned potential PET-MAD (175 atoms): 3,694 s on 16 vCPUs (AMD EPYC).", "a search for a step's saddles with the learned potential PET-MAD (175 atoms): 8,314 s on 16 vCPUs (AMD EPYC).", "rev-vdW-DF2 search for a saddle and its ends in our DFT code, with the learned potential PET-MAD choosing the steps (175 atoms): 38,697 s on 16 vCPUs (Intel Xeon).", "r²SCAN+rVV10 single point on a slab in our DFT code, with a search for lower electronic states, 2 runs (160 to 175 atoms): 435 to 517 s each on 16 vCPUs (Intel Xeon).", "optB88-vdW single point on a slab in our DFT code, with a search for lower electronic states, 2 runs (160 to 175 atoms): 608 to 1,842 s each on 16 vCPUs (AMD EPYC, Intel Xeon).", "RPBE single point on a slab in our DFT code, with a search for lower electronic states, 2 runs (160 to 175 atoms): 1,016 to 4,028 s each on 16 vCPUs (AMD EPYC, Intel Xeon).", "rev-vdW-DF2 force constants of an adsorbate by finite differences in our DFT code, 3 runs (175 atoms): 4,016 to 7,790 s each on 16 vCPUs (Intel Xeon)."]}